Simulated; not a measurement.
{"formula": "Fe2Al4Si5O18", "space_group": "Cccm", "property": "magnetic ordering temperature, exchange couplings and magnons", "method": {"name": "r²SCAN+U (U = 2.5 eV on Fe) fit to collinear orders' energies, with a classical Monte Carlo", "program": "The DFT code and UppASD 6.0.2", "known_error": "On oxides and fluorides with a U it was mostly too low, and came within a quarter of the measured ordering temperature for 7 of 9 in our first test but only 1 of 11 in a second, where it gave 0.1 to 2 times the measured one, and it was far too high for a ferromagnetic iodide."}, "notes": ["These values belong to the calculated collinear order, which may well not be the real one, and another order would have others.", "The couplings are from the energies of collinear orders, with the relaxed crystal held. 13 runs were made, in cells of up to 116 atoms. The k-meshes have 8 to 16 points.", "The magnons are from linear spin-wave theory without anisotropy.", "The Curie–Weiss temperature is much rougher than an ordering temperature, and can have the wrong sign where couplings compete.", "A coupling's neighbours are the number of such pairs that an atom of its first site has, on average.", "With the same couplings, quantum spins S would have mean-field and Curie–Weiss temperatures (S + 1)/S times as large as these classical ones.", "With a U the couplings and magnons may still be too strong. Classical spins order too low, which can hide that in the temperature.", "The remaining notes are on the crystal's structure and ground state.", "In our tests on oxides, the gap in r²SCAN with a U missed measured ones by 0.5 eV on average, and was about as often too wide as too narrow.", "r²SCAN+U can choose the wrong magnetic order, or give one to a crystal that really has none."], "caution": "Some of these results are doubtful; see the notes after them.", "values": {"neel_temperature_K": null, "mean_field_temperature_K": 2.4, "curie_weiss_temperature_K": -2.6, "model_keeps_the_order": true, "magnon_bandwidth_meV": 0.32, "fastest_magnon_speed_km_per_s": 0.22, "slowest_magnon_speed_km_per_s": 0.02, "mean_spins_with_what_they_induce_μB": {"Fe": 4.0}, "chief_couplings": [{"pair": "Fe–Fe", "distance_Å": 4.65, "neighbours": 2, "spins": "opposed", "J_meV": -0.3}, {"pair": "Fe–Fe", "distance_Å": 5.64, "neighbours": 1, "spins": "opposed", "J_meV": -0.02}, {"pair": "Fe–Fe", "distance_Å": 5.77, "neighbours": 2, "spins": "opposed", "J_meV": -0.01}, {"pair": "Fe–Fe", "distance_Å": 7.31, "neighbours": 2, "spins": "parallel", "J_meV": 0.0}, {"pair": "Fe–Fe", "distance_Å": 7.41, "neighbours": 4, "spins": "parallel", "J_meV": 0.0}]}, "structure": {"cell": {"a": 9.861, "b": 17.274, "c": 9.303}, "sites": [["Fe", "8h", 0, 0.1632, 0.25], ["Al", "8k", 0.25, 0.25, 0.2497], ["Al", "8l", 0.193, 0.0498, 0], ["Si", "4a", 0, 0, 0.25], ["Si", "8l", 0.0793, 0.3097, 0], ["Si", "8l", 0.2334, 0.6346, 0], ["O", "8l", 0.0759, 0.6618, 0], ["O", "8l", 0.1867, 0.3784, 0], ["O", "8l", 0.2488, 0.5435, 0], ["O", "16m", 0.0851, 0.061, 0.1516], ["O", "16m", 0.1041, 0.2553, 0.1421], ["O", "16m", 0.1964, 0.1731, 0.3575]], "relaxed_in": "r²SCAN+U (U = 2.5 eV on Fe)", "starting_structure": "a measured one from the Crystallography Open Database"}, "ground_state": {"method": "r²SCAN+U", "program": "dft", "energy_above_hull_meV_per_atom": 6, "magnetic_order": "antiferromagnetic", "kind_of_order_is_decided_in_this_method": false}, "notes_on_the_results": {"notes": ["They are fitted to E = −Σ J e·e over pairs of unit vectors, so a positive J favours parallel spins. There are 7 couplings, out to 9.3 Å, which take in those of longer bonds. Of the couplings, 1 is too small to tell from none, and taken as none. The fit misses the energies by 0.00 meV per spin, where those energies span 0.65 meV per spin.", "All of one atom's couplings add up to: Fe +0.63 meV. In such a sum each counts as positive where it favours this order. In the model, parallel spins lie 0.65 meV per spin above this order, with the structure held.", "In the model this order is stable against every small turn, so no spiral, canting or other order lies lower.", "In a classical Monte Carlo (UppASD) it orders at 0.48 K, against 2.4 K in mean field. Its couplings of over a twentieth of the strongest join the spins only into chains. The Monte Carlo's figure then rests on what little holds the order together, and on the shape of the sample that was simulated, so it isn't given as a value. Whether and where the real crystal orders would also depend on quantum fluctuations and on the anisotropy, which is left out.", "The remaining notes are on the crystal's structure and ground state.", "The magnetic order is undecided, since the lowest states are too close to rank with confidence.", "The gap depends on the order: in r²SCAN+U and on the same k-points, another state, with a net moment of 4.0 μB per formula unit, has a gap that is 0.16 eV narrower."]}, "run_times": {"this_property": ["r²SCAN+U single point, 13 runs (spin-polarised): from 20 s (58 atoms, 16 k-points) to 58 s (116 atoms, 12 k-points) on 16 vCPUs (AMD EPYC), summing to 7.7 min.", "UppASD, classical Heisenberg Monte Carlo temperature scan with the model's ground state and spin waves (4 spins and 22 couplings per cell, supercells of some thousands of spins): 21 s on 16 vCPUs (AMD EPYC).", "Together these used 2.1 vCPU-hours."]}}